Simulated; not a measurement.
{"formula": "Zn7Ga", "space_group": "I4/mmm", "property": "plasma frequency and Fermi velocity", "method": {"name": "r²SCAN", "program": "The DFT code and BoltzTraP2 26.3.1", "known_error": "In our tests on 28 metals, its plasma frequencies missed the measured ones by 13% in the median and were mostly too high, most of all in the magnets Fe and FeSn, at 1.7 and 2.6 times the measured."}, "notes": ["BoltzTraP2 interpolated the bands from 7560 irreducible k-points. The sums over the Fermi surface are at 300 K, without spin–orbit coupling. The plasma frequency is Drude's, unscreened. All electrons are taken to have one mean free path λ, which isn't calculated. Correlations that make electrons heavier are left out."], "values": {"plasma_frequency_eV": 10.99, "rms_fermi_velocity_1e5_m_per_s": 15.5, "resistivity_times_mean_free_path_1e-16_ohm_m2": 6.4, "lowest_plasma_frequency_eV": 10.82, "highest_plasma_frequency_eV": 11.08, "resistivity_times_mean_free_path_along_best_axis_1e-16_ohm_m2": 6.34, "resistivity_times_mean_free_path_along_worst_axis_1e-16_ohm_m2": 6.53}, "structure": {"cell": {"a": 3.888, "c": 15.565}, "sites": [["Zn", "2a", 0, 0, 0], ["Zn", "4e", 0, 0, 0.2498], ["Zn", "8g", 0, 0.5, 0.128], ["Ga", "2b", 0, 0, 0.5]], "relaxed_in": "r²SCAN", "starting_structure": "a calculated one from the Alexandria database"}, "ground_state": {"method": "r²SCAN", "program": "dft", "energy_above_hull_meV_per_atom": 47, "magnetic_order": "none"}, "notes_on_the_results": {"notes": ["The plasma frequency is 11.08 eV in the ab plane and 10.82 along c, with a root mean square of 10.99. On their own k-mesh, these sums have 0.28 states per eV and atom at the Fermi level.", "The resistivity times λ is 6.34 × 10⁻¹⁶ Ω m² in the ab plane and 6.53 along c, with a harmonic mean of 6.40."]}, "run_times": {"this_property": ["r²SCAN single point with band energies, 2 runs (8 atoms, 400 k-points): 11 s (bands at 65 k-points) and 16 s (bands at 161 k-points) on 4 vCPUs (AMD EPYC).", "r²SCAN single point with band energies, 19 runs (8 atoms, 400 k-points): from 8 s (bands at 387 k-points) to 14 s (bands at 945 k-points) on 16 vCPUs (AMD EPYC), summing to 3.4 min.", "BoltzTraP2, band interpolation and Boltzmann transport, 5 runs (8 atoms, 7 bands): from 8 s (161 irreducible k-points) to 70 s (2,669 irreducible k-points) on 4 vCPUs (AMD EPYC), summing to 2.0 min.", "BoltzTraP2, band interpolation and Boltzmann transport (8 atoms, 7 bands, 7,560 irreducible k-points): 4.5 min on 32 vCPUs (AMD EPYC).", "Together these used 3.5 vCPU-hours."]}}